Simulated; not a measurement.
{"formula": "ErScS3", "space_group": "Pnma", "property": "Bader charges", "method": {"name": "r²SCAN, with Bader's analysis of the density", "program": "our DFT code", "known_error": "In our tests on ten compounds of lanthanides with 4f in the core, our DFT code's charge on the lanthanide was 0.03 to 0.08 e higher than VASP's, and no other element's differed by more."}, "notes": ["A Bader charge is not an oxidation state: in a salt it's usually smaller, and in an alloy it also counts how the atoms share the space.", "Our own script averages the atoms' charges, and gives any maximum of the density on a bond between two like atoms of a non-metal or metalloid to those atoms.", "The remaining notes are on the crystal's structure and ground state.", "Er is calculated as trivalent, with its 4f electrons held in the core, so their moment and levels are left out. Its PAW file is pslibrary's, regenerated with an added f projector that was set by agreement with VASP.", "The gap in r²SCAN is usually too narrow, but the 4f levels that are left out, above all Pr's and Tb's, can really lie inside a wide gap, and make the real one narrower still."], "values": {"mean_charges_e": {"Er": 2.0, "Sc": 1.87, "S": -1.29}, "mean_basin_volumes_Å3": {"Er": 15.1, "Sc": 9.8, "S": 26.6}}, "structure": {"cell": {"a": 6.953, "b": 9.512, "c": 6.338}, "sites": [["Er", "4c", 0.101, 0.25, 0.458], ["Sc", "4a", 0, 0, 0], ["S", "4c", 0.4492, 0.25, 0.6483], ["S", "8d", 0.184, 0.5733, 0.676]], "relaxed_in": "r²SCAN", "starting_structure": "a calculated one from the Materials Project"}, "ground_state": {"method": "r²SCAN", "program": "our DFT code", "energy_above_hull_meV_per_atom": 16, "magnetic_order_without_4f_moments": "none"}, "notes_on_the_results": {"notes": ["The remaining notes are on the crystal's structure and ground state.", "The crystal's relaxation began in space group Pna2_1 with 20 atoms in the primitive cell, and ended within 0.03 Å of the higher symmetry of space group Pnma."]}, "run_times": {"this_property": ["Our DFT code, r²SCAN single point with Bader charges (20 atoms, 96 k-points): 32 s on 4 vCPUs (AMD EPYC)."]}}